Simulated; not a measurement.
{"material": "amorphous Hf₀.₇Ga₀.₃O₁.₈₅ on SiGe₃", "family": "amorphous insulators on silicon, germanium and other cubic channels", "design": {"channel": "SiGe3", "host": "Hf", "guest": "Ga", "share": 0.3, "nitrogen": 0}, "what": "one cell of amorphous Hf₀.₇Ga₀.₃O₁.₈₅", "formula": "Ga12Hf28O74", "method": "Quenched from the melt with the learned potential PET-MAD, which also gave the vibrations, and relaxed with its cell in r²SCAN (our DFT code). The gap with vibrations is from one snapshot, so its difference from the gap at rest is noisy. A gap is at Γ. It passes over one filled level for every 20 anions, and up to as many empty ones that are spread over fewer than ten atoms. The optical permittivity is from r²SCAN in VASP.", "check_against_measurements": {"summary": "This method failed its check, against internal photoemission from one group on 12 channels and photoemission from seven groups on silicon. Between channels, a change in the insulator's conduction edge over the channel's valence edge was 0.68 eV off (root mean square), where 0.5 was allowed and predicting no change gives 0.70. A change of insulator was 0.69 eV off for electrons, against 0.64, and 0.87 for holes, against 0.92. Without silica, both were about twice as far off as predicting no change. Against internal photoemission, the conduction edges of insulators other than silica lay 0.5 eV too low on silicon, on average, and 0.5 eV too high on germanium. Barriers for holes were 0.7 eV too high on average, and Al₂O₃'s and HfO₂'s on silicon 0.9 to 2.3 eV too high. Nine of the alloy channels weren't compared, SiGe among them. The channel's gap, which the barrier for electrons subtracts, is unchecked, as are the density, the permittivity and the bonds.", "properties": {}}, "caveats": ["By our own rule, a cell is partly crystallised if its cations' strongest Bragg peak is over half a perfect crystal's. Glassy ones have 0.15 to 0.4 of it, and some lie between.", "The hybrid's gaps of these glasses can miss those of real films by about 2 eV either way. Silica's is 9.9 eV against a measured 8.9 (Afanas'ev and Stesmans, 2000)."], "quench_ps": 13.8, "partly_crystallised": false, "density_g_cm3": 7.996, "optical_permittivity_zz": 3.961, "gap_ev": {"r2scan": 4.289, "hse06": 5.386, "dielectric_dependent_pbe0": 6.157, "dielectric_dependent_pbe0_with_vibrations": 5.964}, "cations": {"Ga": {"anions_around": 4.417, "median_bond_angstrom": 1.884}, "Hf": {"anions_around": 6.5, "median_bond_angstrom": 2.111}}, "largest_force_left_ev_angstrom": 0.041, "structure_from_learned_potential": {"lattice_angstrom": [[11.362, 0.0, 0.0], [0.0, 11.362, 0.0], [0.0, 0.0, 11.362]], "sites_fractional": [["Hf", 0.9856, 0.8243, 0.2297], ["Ga", 0.4039, 0.0246, 0.373], ["Ga", 0.2029, 0.7351, 0.6432], ["Ga", 0.8519, 0.7641, 0.659], ["Hf", 0.7182, 0.2114, 0.9503], ["O", 0.2411, 0.0973, 0.3903], ["O", 0.0419, 0.8209, 0.4095], ["O", 0.6815, 0.2365, 0.1489], ["Hf", 0.7605, 0.9284, 0.0848], ["O", 0.6662, 0.3273, 0.8161], ["O", 0.5224, 0.7787, 0.8642], ["O", 0.1211, 0.9864, 0.5608], ["Hf", 0.278, 0.8183, 0.1507], ["O", 0.3028, 0.5287, 0.5572], ["O", 0.6476, 0.0013, 0.2274], ["O", 0.3312, 0.6603, 0.2372], ["O", 0.7464, 0.8714, 0.9098], ["O", 0.9156, 0.9938, 0.2668], ["O", 0.4103, 0.9789, 0.8215], ["Ga", 0.0328, 0.9734, 0.7045], ["O", 0.3958, 0.7545, 0.0324], ["Hf", 0.466, 0.3587, 0.8591], ["Ga", 0.0078, 0.6661, 0.4533], ["Hf", 0.1935, 0.9139, 0.4204], ["O", 0.4605, 0.5032, 0.9821], ["O", 0.3978, 0.4528, 0.3357], ["Hf", 0.9464, 0.3027, 0.7355], ["O", 0.1806, 0.6598, 0.8977], ["O", 0.977, 0.4459, 0.1252], ["Ga", 0.7081, 0.5417, 0.7353], ["O", 0.9307, 0.2265, 0.2097], ["Hf", 0.3508, 0.6202, 0.4128], ["Hf", 0.2154, 0.4872, 0.9082], ["O", 0.699, 0.6989, 0.6736], ["O", 0.609, 0.0251, 0.0155], ["O", 0.7725, 0.5175, 0.2484], ["O", 0.9068, 0.2292, 0.8881], ["Hf", 0.5556, 0.6566, 0.9908], ["O", 0.3673, 0.0782, 0.0988], ["Hf", 0.4394, 0.0783, 0.6627], ["O", 0.0864, 0.3392, 0.6358], ["Hf", 0.7954, 0.5169, 0.433], ["O", 0.7022, 0.4599, 0.5738], ["Hf", 0.9108, 0.4753, 0.9515], ["Hf", 0.4023, 0.5001, 0.16], ["O", 0.4005, 0.3122, 0.1569], ["O", 0.5457, 0.4909, 0.7326], ["O", 0.2346, 0.3157, 0.4704], ["O", 0.5347, 0.2346, 0.9737], ["Hf", 0.3314, 0.2792, 0.3293], ["Hf", 0.2614, 0.2067, 0.0643], ["O", 0.6839, 0.8823, 0.4931], ["O", 0.0993, 0.1273, 0.0609], ["O", 0.9379, 0.6425, 0.9951], ["O", 0.232, 0.4954, 0.0908], ["O", 0.5855, 0.9462, 0.68], ["Hf", 0.7276, 0.034, 0.6267], ["O", 0.3424, 0.7132, 0.7243], ["O", 0.3531, 0.8926, 0.2973], ["O", 0.1482, 0.8434, 0.7526], ["O", 0.8627, 0.6773, 0.5228], ["O", 0.7902, 0.3391, 0.3793], ["O", 0.9339, 0.8599, 0.0585], ["O", 0.0195, 0.1861, 0.4237], ["O", 0.5956, 0.1506, 0.5738], ["O", 0.4687, 0.1585, 0.3174], ["O", 0.7943, 0.0843, 0.4624], ["O", 0.7971, 0.8096, 0.2519], ["Hf", 0.0584, 0.7938, 0.9255], ["Hf", 0.5327, 0.1418, 0.138], ["Hf", 0.8143, 0.3501, 0.1922], ["O", 0.8568, 0.4634, 0.7718], ["O", 0.9685, 0.6498, 0.2885], ["O", 0.2594, 0.7621, 0.4867], ["O", 0.0596, 0.4162, 0.8739], ["O", 0.7805, 0.3771, 0.0152], ["O", 0.6702, 0.6489, 0.392], ["Ga", 0.9756, 0.095, 0.9599], ["Hf", 0.3366, 0.821, 0.8682], ["Hf", 0.1389, 0.4617, 0.5225], ["Hf", 0.0556, 0.1238, 0.2535], ["O", 0.9235, 0.74, 0.8014], ["O", 0.0133, 0.9692, 0.8684], ["O", 0.1357, 0.9381, 0.2407], ["O", 0.8298, 0.0803, 0.0307], ["O", 0.5515, 0.598, 0.1662], ["O", 0.8141, 0.2478, 0.6221], ["O", 0.28, 0.139, 0.6655], ["O", 0.121, 0.7261, 0.1396], ["O", 0.1735, 0.5414, 0.3593], ["O", 0.2127, 0.8781, 0.9887], ["Hf", 0.1506, 0.1722, 0.5616], ["Ga", 0.6266, 0.7323, 0.5264], ["Ga", 0.6975, 0.6625, 0.2287], ["Hf", 0.7576, 0.9559, 0.3515], ["O", 0.0926, 0.6285, 0.5942], ["O", 0.8781, 0.9254, 0.649], ["O", 0.4698, 0.2599, 0.7125], ["O", 0.2989, 0.3117, 0.9303], ["O", 0.1912, 0.2537, 0.2246], ["O", 0.3319, 0.4735, 0.7821], ["O", 0.4, 0.9804, 0.5232], ["Ga", 0.4148, 0.5734, 0.6728], ["Ga", 0.8681, 0.2262, 0.4604], ["O", 0.97, 0.4836, 0.4595], ["O", 0.7059, 0.5978, 0.8964], ["Ga", 0.8096, 0.7225, 0.9256], ["Hf", 0.0926, 0.5561, 0.1998], ["Hf", 0.6343, 0.3088, 0.6482], ["Hf", 0.5942, 0.9442, 0.8547], ["O", 0.4823, 0.6585, 0.5317], ["O", 0.7032, 0.0922, 0.8009], ["O", 0.0198, 0.1395, 0.6894], ["O", 0.6936, 0.7416, 0.0766]]}, "structure_after_r2scan": {"lattice_angstrom": [[11.346, 0.011, -0.121], [0.011, 11.088, -0.128], [-0.121, -0.128, 11.588]], "sites_fractional": [["Hf", 0.9872, 0.8243, 0.2249], ["Ga", 0.4103, 0.0207, 0.3788], ["Ga", 0.2042, 0.7423, 0.6381], ["Ga", 0.8591, 0.7611, 0.6549], ["Hf", 0.7118, 0.2099, 0.9496], ["O", 0.2465, 0.0981, 0.3967], ["O", 0.0367, 0.8289, 0.4045], ["O", 0.6745, 0.2409, 0.1566], ["Hf", 0.7611, 0.9292, 0.0859], ["O", 0.6627, 0.3288, 0.8202], ["O", 0.5164, 0.7746, 0.8666], ["O", 0.1233, 0.9843, 0.5628], ["Hf", 0.2789, 0.8235, 0.1484], ["O", 0.3002, 0.5319, 0.5549], ["O", 0.6461, 0.0001, 0.2259], ["O", 0.3247, 0.655, 0.2357], ["O", 0.746, 0.8642, 0.9139], ["O", 0.9081, 0.9975, 0.2564], ["O", 0.413, 0.9794, 0.8201], ["Ga", 0.0384, 0.9741, 0.709], ["O", 0.3963, 0.7591, 0.0357], ["Hf", 0.4662, 0.357, 0.8589], ["Ga", 0.0028, 0.6704, 0.4453], ["Hf", 0.192, 0.9164, 0.4202], ["O", 0.4526, 0.5044, 0.9822], ["O", 0.4025, 0.4508, 0.336], ["Hf", 0.9514, 0.3052, 0.7364], ["O", 0.1895, 0.6637, 0.8981], ["O", 0.9834, 0.4473, 0.1222], ["Ga", 0.7055, 0.5425, 0.7378], ["O", 0.9307, 0.2346, 0.2113], ["Hf", 0.3515, 0.6184, 0.4122], ["Hf", 0.2213, 0.4855, 0.9061], ["O", 0.7048, 0.7001, 0.6733], ["O", 0.612, 0.0272, 0.0128], ["O", 0.7764, 0.5238, 0.2544], ["O", 0.9093, 0.2404, 0.8906], ["Hf", 0.5543, 0.6595, 0.9956], ["O", 0.3637, 0.0716, 0.0969], ["Hf", 0.4405, 0.0736, 0.6649], ["O", 0.0814, 0.3443, 0.6293], ["Hf", 0.7874, 0.5171, 0.436], ["O", 0.7016, 0.4588, 0.5764], ["Hf", 0.9157, 0.4613, 0.9564], ["Hf", 0.4038, 0.4951, 0.1605], ["O", 0.4008, 0.3046, 0.1596], ["O", 0.5444, 0.4896, 0.7306], ["O", 0.237, 0.3159, 0.473], ["O", 0.5332, 0.2359, 0.9758], ["Hf", 0.3311, 0.2767, 0.3337], ["Hf", 0.2611, 0.2072, 0.0652], ["O", 0.6819, 0.8857, 0.49], ["O", 0.0961, 0.1317, 0.0637], ["O", 0.9374, 0.6378, 0.9846], ["O", 0.2334, 0.4854, 0.0862], ["O", 0.5902, 0.9345, 0.6805], ["Hf", 0.7282, 0.0291, 0.6242], ["O", 0.3408, 0.7159, 0.7224], ["O", 0.3533, 0.8894, 0.2992], ["O", 0.1536, 0.8486, 0.7545], ["O", 0.8584, 0.6838, 0.5136], ["O", 0.786, 0.3368, 0.3805], ["O", 0.9331, 0.8586, 0.0577], ["O", 0.0196, 0.1856, 0.4235], ["O", 0.5958, 0.1461, 0.5748], ["O", 0.4696, 0.1548, 0.3181], ["O", 0.7994, 0.08, 0.4654], ["O", 0.8021, 0.8036, 0.2574], ["Hf", 0.0594, 0.7952, 0.9287], ["Hf", 0.5311, 0.1398, 0.1394], ["Hf", 0.8081, 0.3532, 0.1951], ["O", 0.8536, 0.4646, 0.7767], ["O", 0.981, 0.6497, 0.2822], ["O", 0.2583, 0.7637, 0.4848], ["O", 0.0647, 0.4147, 0.869], ["O", 0.7773, 0.3764, 0.0207], ["O", 0.6584, 0.6488, 0.3941], ["Ga", 0.9736, 0.1009, 0.9603], ["Hf", 0.3331, 0.8206, 0.8703], ["Hf", 0.1355, 0.4641, 0.5173], ["Hf", 0.0532, 0.1278, 0.2524], ["O", 0.9311, 0.7383, 0.7952], ["O", 0.0108, 0.9706, 0.8701], ["O", 0.1344, 0.9421, 0.2409], ["O", 0.8292, 0.0849, 0.0274], ["O", 0.5537, 0.5875, 0.1666], ["O", 0.8154, 0.2456, 0.6252], ["O", 0.2823, 0.1386, 0.6654], ["O", 0.1223, 0.7266, 0.1308], ["O", 0.1778, 0.5328, 0.3577], ["O", 0.2115, 0.884, 0.9892], ["Hf", 0.1531, 0.1737, 0.5631], ["Ga", 0.6231, 0.7362, 0.5307], ["Ga", 0.6909, 0.6665, 0.2345], ["Hf", 0.7574, 0.955, 0.349], ["O", 0.0891, 0.6378, 0.5858], ["O", 0.8827, 0.9263, 0.6506], ["O", 0.472, 0.2555, 0.7135], ["O", 0.3014, 0.3059, 0.9295], ["O", 0.1927, 0.2531, 0.2278], ["O", 0.331, 0.4698, 0.7784], ["O", 0.4036, 0.9744, 0.5241], ["Ga", 0.4123, 0.5725, 0.672], ["Ga", 0.8683, 0.2271, 0.4636], ["O", 0.9661, 0.4883, 0.453], ["O", 0.6981, 0.6019, 0.897], ["Ga", 0.8158, 0.7167, 0.9074], ["Hf", 0.1049, 0.5547, 0.1979], ["Hf", 0.6351, 0.3075, 0.6529], ["Hf", 0.5951, 0.9395, 0.8523], ["O", 0.4806, 0.6589, 0.5363], ["O", 0.7011, 0.0909, 0.7998], ["O", 0.0282, 0.1417, 0.6951], ["O", 0.6732, 0.7556, 0.0922]]}, "run_times": ["r²SCAN and HSE06 on the channel's crystal in our DFT code (8 atoms): 227 s on 16 vCPUs (AMD EPYC).", "melt, quench and vibrations of the glass with PET-MAD, 6 runs (114 atoms): 1,248 to 3,515 s each on 4 vCPUs (AMD EPYC, Intel Xeon).", "r²SCAN relaxation of the glass in our DFT code, 6 runs (114 atoms): 141 to 385 s each on 16 vCPUs (AMD EPYC).", "levels of the glass in our DFT code, once with HSE06 and twice with dielectric-dependent PBE0, 6 runs (114 atoms): 635 to 1,113 s each on 16 vCPUs (AMD EPYC, Intel Xeon).", "melt and quench of the insulator on the channel with PET-MAD, 10 runs (235 atoms): 595 to 1,484 s each on 16 vCPUs (AMD EPYC, Intel Xeon).", "r²SCAN relaxation of the stack in our DFT code, 10 runs (235 atoms): 213 to 1,477 s each on 16 vCPUs (AMD EPYC, Intel Xeon)."]}